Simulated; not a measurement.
{"formula": "RbSbClF3", "space_group": "P-1", "property": "orbital make-up of the electronic states", "method": {"name": "r²SCAN, with Löwdin's projections of the states", "program": "our DFT code", "known_error": "In our tests on 61 crystals, our DFT code and VASP agreed within 0.05 eV on a centre and 1 point on a share nine times in ten, but another choice of orbitals often changes a share by 10 to 60% of itself, and typically moves a centre by 0.1 eV, or by 0.3 for an early metal's d and 0.7 for a metal's p."}, "notes": ["Our DFT code projects the states on free atoms' orbitals, made orthogonal by Löwdin's method, and our own script averages over energy, so counts and shares are approximate.", "A shell's centre is the mean energy of the middle 80% of its filled states, over all its element's atoms, and its marks are the means around their 10% and 90% points. Its count includes its share of the bonds, so a formally empty shell has one too.", "What a shell has below the lowest energy that is counted, as in the 2s bands of N, O and F, is left out, so its count can be short.", "Energies are from the valence-band top, and states are counted down to −12 eV, or −17 for Rb 4p and Sb 5s. A shell may have gaps between its marks, so its centre is a mean and needn't be a level. Weight in a distant band can pull a mark far out, and the centre too.", "The shares of the highest filled and the lowest empty state are means over any states that are degenerate with them. Those within 0.3 eV can differ, since a flatter band nearby can outweigh that state.", "The rest of the states lies in shells that aren't named, such as most elements' outer s, or in no orbital, as between the atoms. Most metals' empty p shells aren't projected on, so their neighbours' counts and shares take in part of that weight.", "These states are calculated without spin–orbit coupling, which would split Rb 4p and Sb 5p.", "The remaining notes are on the crystal's structure and ground state.", "The gap of a halide in r²SCAN is typically 25 to 35% too narrow, by our tests."], "values": {"filled_shells": {"Rb 4p": {"electrons_per_atom": 6.0, "centre_eV": -8.53, "lower_mark_eV": -8.7, "upper_mark_eV": -8.3}, "Sb 5s": {"electrons_per_atom": 1.7, "centre_eV": -5.7, "lower_mark_eV": -8.8, "upper_mark_eV": -0.2}, "Sb 5p": {"electrons_per_atom": 1.3, "centre_eV": -3.84, "lower_mark_eV": -5.2, "upper_mark_eV": -0.6}, "Cl 3p": {"electrons_per_atom": 5.6, "centre_eV": -1.12, "lower_mark_eV": -2.8, "upper_mark_eV": -0.2}, "F 2p": {"electrons_per_atom": 5.6, "centre_eV": -3.72, "lower_mark_eV": -5.8, "upper_mark_eV": -2.7}}, "shares_within_0.3_eV_of_the_valence_band_top_percent": {"Cl 3p": 55, "Sb 5s": 21, "F 2p": 15, "Sb 5p": 7, "the rest": 2}, "shares_within_0.3_eV_of_the_conduction_band_bottom_percent": {"Sb 5p": 63, "F 2p": 10, "Cl 3p": 6, "the rest": 21}, "shares_of_the_highest_filled_state_percent": {"Cl 3p": 55, "Sb 5s": 23, "F 2p": 15, "Sb 5p": 6, "the rest": 1}, "shares_of_the_lowest_empty_state_percent": {"Sb 5p": 56, "F 2p": 10, "Cl 3p": 1, "the rest": 33}}, "structure": {"cell": {"a": 4.481, "b": 7.602, "c": 8.65, "alpha": 110.35, "beta": 99.69, "gamma": 103.28}, "sites": [["Rb", "2i", 0.0094, 0.1887, 0.3376], ["Sb", "2i", 0.3267, 0.6594, 0.2041], ["Cl", "2i", 0.4442, 0.2756, 0.0724], ["F", "2i", 0.2107, 0.2628, 0.7025], ["F", "2i", 0.3189, 0.6249, 0.4205], ["F", "2i", 0.4019, 0.945, 0.3131]], "relaxed_in": "r²SCAN", "starting_structure": "a calculated one from the Open Quantum Materials Database"}, "ground_state": {"method": "r²SCAN", "program": "our DFT code", "energy_above_hull_meV_per_atom": 0, "magnetic_order": "none"}, "notes_on_the_results": {"notes": ["The highest energy at which Rb 4p holds most of the states is −8.33 eV, with no empty range between that and the next filled states."]}, "run_times": {"this_property": ["Our DFT code, r²SCAN single point with density of states (12 atoms, 96 k-points, 728-point k-mesh for the density of states): 44 s on 16 vCPUs (Intel Xeon)."]}}